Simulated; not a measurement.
{"formula": "NiWO4", "space_group": "P2/c", "property": "the electronic and static permittivities, Born charges and optical vibrations at Γ", "method": {"name": "the dielectric response, starting from the crystal as relaxed in r²SCAN", "program": "our DFT code", "run_in": "PBEsol+U", "as_run": ["Perturbation theory here doesn't take r²SCAN with spin, so the crystal was relaxed again in PBEsol+U, with a U of 6.2 eV on Ni and 6.2 eV on W. Its cell is then 1.2% larger, and its gap on the k-mesh is 3.08 eV."], "in_general": "Perturbation theory gives the electronic permittivity and Born charges, without dispersion corrections. Where it can't take the ground state's functional, the crystal is relaxed in another. Harmonic vibrations give the ions' part. Against measurements, r²SCAN's electronic permittivity was typically 5% off (HSE06's 2%), at worst 31% high or 66% low, and the top frequency 3%. Across 120 crystals, r²SCAN's static permittivity was typically 4% off below 20, and 21% above. Our DFT code gives the electrons' response and force constants. A repeat uses VASP. Our own scripts take slopes where VASP gives only forces or Berry phases, impose symmetry and sum rules, find the modes, and apply Gonze and Lee's formulas.", "caveats": ["In our tests on other crystals, without a U, PBEsol's electronic permittivity was typically 10% above measurement, and more at narrow gaps."]}, "notes": ["Our DFT code calculated the response to a field and the vibrations at Γ by perturbation theory in PBEsol+U, for the relaxed crystal, in its magnetic order."], "values": {"electronic_permittivity": 5.44, "static_permittivity": 15.3, "refractive_index": 2.332, "birefringence": 0.145, "lowest_optical_vibration_at_Γ_in_cm⁻¹": 101, "highest_vibration_at_Γ_without_the_longitudinal_shift_in_cm⁻¹": 880, "highest_vibration_at_Γ_with_the_longitudinal_shift_in_cm⁻¹": 885}, "structure": {"cell": {"a": 4.583, "b": 5.661, "c": 4.903, "beta": 89.84}, "sites": [["Ni", "2e", 0, 0.1565, 0.25], ["W", "2f", 0.5, 0.6802, 0.25], ["O", "4g", 0.241, 0.1219, 0.5953], ["O", "4g", 0.2792, 0.3911, 0.0691]], "relaxed_in": "r²SCAN", "starting_structure": "a measured one from the Crystallography Open Database"}, "notes_on_the_results": {"notes": ["Perturbation theory here doesn't take r²SCAN with spin, so the crystal was relaxed again in PBEsol+U, with a U of 6.2 eV on Ni and 6.2 eV on W. Its cell is then 1.2% larger, and its gap on the k-mesh is 3.08 eV. In our tests on other crystals, without a U, PBEsol's electronic permittivity was typically 10% above measurement, and more at narrow gaps.", "Electronic permittivity ε∞, with the ions held: 5.21 along b, and from 5.22 to 5.89 in the plane of a and c, with a mean of 5.44. Well below the gap and above the vibrations, the mean gives a refractive index of 2.332, and the birefringence is 0.145.", "Born charges in e, as means over directions: Ni +2.64 (principal values +2.34, +2.51 and +3.08), W +6.54 (principal values +5.37, +6.27 and +7.96), O1 −2.21 (principal values −4.24, −1.46 and −0.93), O2 −2.38 (principal values −3.81, −2.36 and −0.97).", "Static permittivity, with the ions free and the cell held: 12.7 along b, and from 12.4 to 20.7 in the plane of a and c, with a mean of 15.3. Of the 9.82 that the ions add to the mean, 1.67 comes from the vibration at 261 cm⁻¹ (kinetic energy 58% O, 30% Ni and 12% W), 1.45 from that at 311 cm⁻¹ (68% O and 30% Ni) and 1.20 from that at 542 cm⁻¹ (89% O and 11% W). The lowest vibration that adds 0.1 or more is at 180 cm⁻¹ (50% Ni, 27% O and 23% W), and adds 0.25. The polar vibrations' mean frequency, weighted by what each adds and taken over inverse squares, is 303 cm⁻¹.", "Optical vibrations at Γ, without the longitudinal shift, run from 101 to 880 cm⁻¹, and number 33. The lowest one's kinetic energy is 88% W, and the highest one's 97% O. With the field that a long polar wave brings, the highest frequency in any direction is 885 cm⁻¹."]}, "run_times": {"this_calculation": ["Our DFT code, PBEsol+U single point (24 atoms, 36 k-points, spin-polarised): 15 s on 4 vCPUs (Intel Xeon).", "Our DFT code, PBEsol+U single point (24 atoms, 150 k-points, spin-polarised): 24 s on 16 vCPUs (Intel Xeon).", "Our DFT code, PBEsol+U relaxation (24 atoms, 36 k-points, spin-polarised, 6 steps): 58 s on 16 vCPUs (Intel Xeon).", "Our DFT code, PBEsol+U single point with band energies, 3 runs (24 atoms, 150 k-points, spin-polarised): from 28 s (bands at 10 k-points) to 2.2 min (bands at 93 k-points) on 16 vCPUs (Intel Xeon), summing to 3.4 min.", "Our DFT code, PBEsol+U DFPT Γ-point phonons, permittivity and Born charges with their ground state (24 atoms, 36 k-points, 144-point k-mesh for the field's response in a reduced basis, spin-polarised): 17 min on 16 vCPUs (AMD EPYC).", "Together these used 5.8 vCPU-hours."]}}